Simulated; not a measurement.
{"formula": "Sc4GeSe2", "space_group": "Cmcm", "property": "orbital make-up of the electronic states", "method": {"name": "r²SCAN, with Löwdin's projections of the states", "program": "our DFT code", "known_error": "In our tests on 61 crystals, our DFT code and VASP agreed within 0.05 eV on a centre and 1 point on a share nine times in ten, but another choice of orbitals often changes a share by 10 to 60% of itself, and typically moves a centre by 0.1 eV, or by 0.3 for an early metal's d and 0.7 for a metal's p."}, "notes": ["Our DFT code projects the states on free atoms' orbitals, made orthogonal by Löwdin's method, and our own script averages over energy, so counts and shares are approximate.", "A shell's centre is the mean energy of the middle 80% of its filled states, over all its element's atoms, and its marks are the means around their 10% and 90% points. Its count includes its share of the bonds, so a formally empty shell has one too.", "Energies are from the Fermi level, and states are counted down to −17 eV. A shell may have gaps between its marks, so its centre is a mean and needn't be a level. Weight in a distant band can pull a mark far out, and the centre too.", "Densities of states are of both spins, and are converged to about 5%, except beside narrow peaks and in dips. Those at the Fermi level are averaged over about 0.1 eV, so beside a steep edge they take in its tail.", "The rest of the states lies in shells that aren't named, such as most elements' outer s, or in no orbital, as between the atoms. Most metals' empty p shells aren't projected on, so their neighbours' counts and shares take in part of that weight.", "The d shell of Sc is wide enough to take in part of the neighbours' states, so its weight in the filled states and at the Fermi level can be too high.", "These states are calculated without spin–orbit coupling, which would split Se 4p."], "caution": "The crystal's structure or ground state is in some doubt; see the notes after the results.", "structure": {"cell": {"a": 3.825, "b": 12.401, "c": 12.529}, "sites": [["Sc", "4a", 0, 0, 0], ["Sc", "4c", 0, 0.4531, 0.25], ["Sc", "8f", 0, 0.2769, 0.6284], ["Ge", "4c", 0, 0.1071, 0.25], ["Se", "8f", 0, 0.3625, 0.0623]], "relaxed_in": "r²SCAN", "starting_structure": "a calculated one from the Alexandria database"}, "values": {"filled_shells": {"Sc 3d": {"electrons_per_atom": 1.9, "centre_eV": -2.25, "lower_mark_eV": -7.1, "upper_mark_eV": -0.2}, "Ge 4s": {"electrons_per_atom": 1.5, "centre_eV": -8.67, "lower_mark_eV": -9.1, "upper_mark_eV": -7.2}, "Ge 4p": {"electrons_per_atom": 3.5, "centre_eV": -2.33, "lower_mark_eV": -3.8, "upper_mark_eV": -1.5}, "Se 4p": {"electrons_per_atom": 4.7, "centre_eV": -5.18, "lower_mark_eV": -6.3, "upper_mark_eV": -4.0}}, "states_at_the_fermi_level_per_eV_per_atom": 0.65, "mean_states_per_eV_per_atom_in_ranges_from_the_fermi_level": {"−1.5 to 0 eV": 0.43, "−0.3 to 0 eV": 0.59, "0 to 0.3 eV": 0.67, "0 to 1.5 eV": 0.8}, "shares_at_the_fermi_level_percent": {"Sc 3d": 86, "Se 4p": 2, "Ge 4p": 2, "the rest": 10}, "states_at_the_fermi_level_per_eV_per_atom_of_its_element": {"Sc 3d": 0.98, "Ge 4s": 0.006, "Ge 4p": 0.073, "Se 4p": 0.052}}, "ground_state": {"method": "r²SCAN", "program": "our DFT code", "energy_above_hull_meV_per_atom": 80, "magnetic_order": "ferromagnetic", "kind_of_order_is_decided_in_this_method": false}, "notes_on_the_results": {"notes": ["Within 1.5 eV of the Fermi level the density of states, per eV and atom and averaged over about 0.1 eV, is highest (1.14) at +1.15 eV. Within 1.5 eV of the Fermi level it is lowest (0.086) at the lower end of that range.", "The remaining notes are on the crystal's structure and ground state.", "The magnetic order is undecided, since the lowest states are too close to rank with confidence. DFT often gives a metal weak moments that the real one lacks, so this one's may not be real."]}, "run_times": {"this_property": ["Our DFT code, r²SCAN single point with density of states, 3 runs (14 atoms, 1,944-point k-mesh for the density of states, spin-polarised): from 4.9 min (1,125 k-points) to 11 min (300 k-points) on 16 vCPUs (AMD EPYC), summing to 26 min."]}}